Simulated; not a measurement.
{"formula": "SrLaGe2", "space_group": "Pmc2_1", "property": "orbital make-up of the electronic states", "method": {"name": "r²SCAN, with Löwdin's projections of the states", "program": "our DFT code", "known_error": "In our tests on 61 crystals, our DFT code and VASP agreed within 0.05 eV on a centre and 1 point on a share nine times in ten, but another choice of orbitals often changes a share by 10 to 60% of itself, and typically moves a centre by 0.1 eV, or by 0.3 for an early metal's d and 0.7 for a metal's p."}, "notes": ["Our DFT code projects the states on free atoms' orbitals, made orthogonal by Löwdin's method, and our own script averages over energy, so counts and shares are approximate.", "A shell's centre is the mean energy of the middle 80% of its filled states, over all its element's atoms, and its marks are the means around their 10% and 90% points. Its count includes its share of the bonds, so a formally empty shell has one too.", "Energies are from the Fermi level, and states are counted down to −12 eV, or −17 for La 5d, Ge 4s and Ge 4p. A shell may have gaps between its marks, so its centre is a mean and needn't be a level. Weight in a distant band can pull a mark far out, and the centre too.", "Densities of states are of both spins, and are converged to about 5%, except beside narrow peaks and in dips. Those at the Fermi level are averaged over about 0.1 eV, so beside a steep edge they take in its tail.", "The rest of the states lies in shells that aren't named, such as most elements' outer s, or in no orbital, as between the atoms. Most metals' empty p shells aren't projected on, so their neighbours' counts and shares take in part of that weight.", "The empty d shell of Sr is projected on for the shares, and not for the counts.", "The d shells of Sr and La are wide enough to take in part of the neighbours' states, so their weight in the filled states and at the Fermi level can be too high.", "The f shell of La is empty in the free atom, so its count is mixed in from other states, and its weight in the filled states and at the Fermi level depends much on the projection.", "The remaining notes are on the crystal's structure and ground state.", "r²SCAN can give a metal moments that are too large, or that the real one lacks, and can choose the wrong order."], "caution": "The crystal's structure or ground state is in some doubt; see the notes after the results.", "values": {"filled_shells": {"La 5d": {"electrons_per_atom": 2.3, "centre_eV": -1.93, "lower_mark_eV": -6.6, "upper_mark_eV": -0.3}, "La 4f": {"electrons_per_atom": 0.1, "centre_eV": -1.55, "lower_mark_eV": -4.9, "upper_mark_eV": -0.2}, "Ge 4s": {"electrons_per_atom": 1.5, "centre_eV": -8.44, "lower_mark_eV": -10.3, "upper_mark_eV": -5.5}, "Ge 4p": {"electrons_per_atom": 3.1, "centre_eV": -2.41, "lower_mark_eV": -5.4, "upper_mark_eV": -1.1}}, "states_at_the_fermi_level_per_eV_per_atom": 0.5, "mean_states_per_eV_per_atom_in_ranges_from_the_fermi_level": {"−1.5 to 0 eV": 0.47, "−0.3 to 0 eV": 0.36, "0 to 0.3 eV": 0.72, "0 to 1.5 eV": 0.7}, "shares_at_the_fermi_level_percent": {"La 5d": 39, "Sr 4d": 25, "Ge 4p": 21, "La 4f": 5, "Ge 4s": 4, "the rest": 7}, "states_at_the_fermi_level_per_eV_per_atom_of_its_element": {"Sr 4d": 0.5, "La 5d": 0.78, "La 4f": 0.093, "Ge 4s": 0.038, "Ge 4p": 0.21}}, "structure": {"cell": {"a": 4.145, "b": 6.155, "c": 8.672}, "sites": [["Sr", "2a", 0, 0.1321, 0], ["La", "2b", 0.5, 0.3602, 0.3632], ["Ge", "2a", 0, 0.3875, 0.6451], ["Ge", "2b", 0.5, 0.1396, 0.7133]], "relaxed_in": "r²SCAN", "starting_structure": "a calculated one from the Alexandria database"}, "ground_state": {"method": "r²SCAN", "program": "our DFT code", "energy_above_hull_meV_per_atom": 60, "magnetic_order": "ferromagnetic", "kind_of_order_is_decided_in_this_method": false}, "notes_on_the_results": {"notes": ["Within 1.5 eV of the Fermi level the density of states, per eV and atom and averaged over about 0.1 eV, is highest (1.30) at the upper end of that range. Within 1.5 eV of the Fermi level it is lowest (0.28) at −0.70 eV.", "The remaining notes are on the crystal's structure and ground state.", "The magnetic order is undecided, since the lowest states are too close to rank with confidence."]}, "run_times": {"this_property": ["Our DFT code, r²SCAN single point with density of states, 2 runs (8 atoms, 216 k-points, 1,408-point k-mesh for the density of states, spin-polarised): 88 s to 1.9 min each on 16 vCPUs (AMD EPYC).", "Of these, the runs added for the analysis of the shells (methods run: r²SCAN) used 30 vCPU-minutes.", "Of these, the runs added for the analysis of the Fermi level (methods run: r²SCAN) used 23 vCPU-minutes.", "A calculation may also rest on runs that weren't added for it."]}}